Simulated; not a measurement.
{"formula": "Li6MgCl8", "space_group": "Fm-3m", "property": "band gap", "method": {"name": "HSE06, without phonons or spin–orbit coupling, but for the values that name the coupling", "program": "dft"}, "structure": {"cell": {"a": 10.269}, "sites": [["Li", "24d", 0, 0.25, 0.25], ["Mg", "4a", 0, 0, 0], ["Cl", "8c", 0.25, 0.25, 0.25], ["Cl", "24e", 0.2422, 0, 0]], "relaxed_in": "r²SCAN", "starting_structure": "a calculated one, made by putting other elements into a structure from the Materials Project or the Crystallography Open Database and relaxing it with the learned potential PET-OMat"}, "values": {"band_gap_eV": 7.5, "gap_type": "direct", "valence_top_at": "Γ", "conduction_bottom_at": "Γ", "least_direct_gap_eV": 7.5, "band_gap_with_spin_orbit_eV": 7.46}, "ground_state": {"method": "r²SCAN", "program": "dft", "energy_above_hull_meV_per_atom": 0, "band_gap_eV": 6.96, "magnetic_order": "none"}, "notes_on_the_results": {"notes": ["The gap with spin–orbit coupling is HSE06's, less the 0.04 eV that the coupling takes from the gap in r²SCAN on this structure."], "on_the_method": {"known_error": "In our tests on 19 halides to which it gave over 6 eV, HSE06 was 2 eV narrower than the measured gap on average."}}, "run_times": {"this_property": ["HSE06 single point with band energies (15 atoms, 3×3×3 k-mesh, bands at 4 k-points): 18 s on 16 vCPUs (Intel Xeon).", "r²SCAN+SOC single point with band energies (15 atoms, 4×4×4 k-mesh, with a search for the band edges over many further k-points): 5 s on 16 vCPUs (Intel Xeon).", "Together these used 6.1 vCPU-minutes.", "Of these, the runs added for a study of the band edges with spin–orbit coupling (methods run: r²SCAN+SOC) used 80 vCPU-seconds.", "A calculation may also rest on runs that weren't added for it."]}}